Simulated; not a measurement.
{"formula": "BaEuSi", "space_group": "Pnma", "property": "magnetic ground state among collinear orders", "method": {"name": "r²SCAN", "program": "dft", "known_error": "On compounds whose moments are Eu's in our tests, it told rightly whether a magnet has a net moment or is an antiferromagnet in 40 of 65, gave a net moment to 25 of the 51 antiferromagnets, and gave moments to all 6 that have no magnetic order. Its competing phases and elements may have used any of our builds. Put on one zero, their energies agreed within 0.13 meV per atom in nine of ten, but about one magnetic run in fifty ended in another state."}, "notes": ["The moments are spins alone, and a site's is that within a sphere whose radius is about 0.4 of its atom's shortest bond.", "r²SCAN puts Eu's filled 4f levels too high, which narrows the gap of a compound of divalent Eu or closes it, and its volume can be 5% too small.", "r²SCAN can choose the wrong magnetic order in a metal."], "caution": "Some of these results are doubtful; see the notes after them.", "structure": {"cell": {"a": 8.562, "b": 5.117, "c": 9.331}, "sites": [["Ba", "4c", 0.025, 0.25, 0.1762], ["Eu", "4c", 0.1422, 0.25, 0.579], ["Si", "4c", 0.2763, 0.25, 0.8939]], "relaxed_in": "r²SCAN", "starting_structure": "a calculated one from the Alexandria database"}, "values": {"magnetic_order": "antiferromagnetic", "kind_of_order_is_decided_in_this_method": true, "net_moment_μB_per_formula_unit": 0.0, "site_moments_μB": {"Eu": [6.88, -6.88], "Si": [0.04, -0.04]}, "list_of_orders": [{"order": "the ground state's order (spins opposed in none of the Eu–Eu pairs at 3.83 Å, all at 5.34 Å and all at 7.48 Å)", "energy_meV_per_magnetic_atom": -4.9}, {"order": "spins opposed in half of the Eu–Eu pairs at 3.83 Å, all at 5.34 Å and all at 7.48 Å", "energy_meV_per_magnetic_atom": -2.2}, {"order": "spins opposed in half of the Eu–Eu pairs at 3.83 Å, all at 5.34 Å and none at 7.48 Å", "energy_meV_per_magnetic_atom": -2.1}, {"order": "spins opposed in half of the Eu–Eu pairs at 3.83 Å, half at 5.34 Å and half at 7.48 Å", "energy_meV_per_magnetic_atom": -0.9}, {"order": "parallel spins", "energy_meV_per_magnetic_atom": 0}, {"order": "spins opposed in all of the Eu–Eu pairs at 3.83 Å, none at 5.34 Å and none at 7.48 Å", "energy_meV_per_magnetic_atom": 4.3}]}, "ground_state": {"method": "r²SCAN", "program": "dft", "energy_above_hull_meV_per_atom": 0}, "notes_on_the_results": {"notes": ["By their coarse meshes of k-points, the list's energies can be several meV off.", "Spins are parallel out to 5.12 Å, and opposed in all of the Eu–Eu pairs at 5.34 Å and in all at 5.63 Å. The spins form (100) layers 1.9 to 2.4 Å apart, two up and two down.", "This is the lowest state found from 13 collinear starts. The list's distances and energies, per Eu, are from rougher runs with fewer k-points, on the structure relaxed from parallel spins. With the full k-points, and relaxed only where that promised a gain, this state lies 5.0 meV per Eu below parallel spins. Relaxing this order promised next to no gain, so its structure is the one to which the parallel start relaxed. The list leaves out further states, from −0.1 up."]}}